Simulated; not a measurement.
{"material": "amorphous Si₀.₇Al₀.₃O₁.₈₅ on GaN", "family": "amorphous insulators on GaN and silicon carbide", "design": {"channel": "GaN", "host": "Si", "guest": "Al", "share": 0.3, "nitrogen": 0}, "what": "one cell of amorphous Si₀.₇Al₀.₃O₁.₈₅", "formula": "Al12O74Si28", "method": "Quenched from the melt with the learned potential PET-MAD, which also gave the vibrations, and relaxed with its cell in r²SCAN (our DFT code). The gap with vibrations is from one snapshot, so its difference from the gap at rest is noisy. A gap is at Γ. It passes over one filled level for every 20 anions, and up to as many empty ones that are spread over fewer than ten atoms. The optical permittivity is from r²SCAN in VASP.", "check_against_measurements": {"summary": "Barriers for holes were compared with 18 photoemission values from three groups, mostly of simple oxides on GaN. A change of insulator within one group's values was 0.63 eV off, against 1.03 eV for predicting no change, but among the metal oxides alone it was hardly better than predicting no change. Barriers for electrons failed the same check (1.6 eV off, no better than no change), and oxynitrides, the interface's own dipole and the other properties are unchecked.", "properties": {"barrier for holes": {"bar": "missed, with an error in a change of 0.63 eV, where 0.5 was allowed and predicting no change gives 1.03", "least_change_taken_as_resolved": "0.65 eV"}}, "failed": {"barrier for electrons": "an error in a change of 1.63 eV, against a bar of 0.50 and 1.60 for predicting no change"}}, "caveats": ["The hybrid's gaps of these glasses can miss those of real films by about 2 eV either way. Silica's is 9.9 eV against a measured 8.9 (Afanas'ev and Stesmans, 2000), and MgO's barriers on GaN are 2.3 eV for holes and 0.1 for electrons, against a measured 1.2 and 2.8 (Supardan and colleagues, 2019)."], "caution": "Some of these results are doubtful; see the notes after them.", "quench_ps": 13.8, "partly_crystallised": false, "density_g_cm3": 2.301, "optical_permittivity_zz": 2.225, "gap_ev": {"r2scan": 5.11, "hse06": 6.203, "dielectric_dependent_pbe0": 9.011, "dielectric_dependent_pbe0_with_vibrations": 8.686}, "cations": {"Al": {"anions_around": 4.0, "median_bond_angstrom": 1.743}, "Si": {"anions_around": 4.0, "median_bond_angstrom": 1.614}}, "largest_force_left_ev_angstrom": 0.025, "structure_from_learned_potential": {"lattice_angstrom": [[11.864, 0.0, 0.0], [0.0, 11.864, 0.0], [0.0, 0.0, 11.864]], "sites_fractional": [["O", 0.2311, 0.1163, 0.4699], ["O", 0.0194, 0.174, 0.4753], ["O", 0.7531, 0.4648, 0.4441], ["O", 0.799, 0.1317, 0.4854], ["Si", 0.0159, 0.0535, 0.0159], ["Si", 0.9714, 0.8398, 0.4613], ["Al", 0.1264, 0.7504, 0.6606], ["Si", 0.6704, 0.2507, 0.1545], ["O", 0.368, 0.8569, 0.1869], ["O", 0.951, 0.1437, 0.943], ["O", 0.6736, 0.9232, 0.7815], ["Si", 0.6427, 0.6243, 0.9486], ["O", 0.4006, 0.5105, 0.5171], ["O", 0.0279, 0.4358, 0.2454], ["O", 0.8174, 0.1264, 0.7309], ["Si", 0.8447, 0.8656, 0.0567], ["Al", 0.3079, 0.5617, 0.6157], ["O", 0.2833, 0.6632, 0.1383], ["O", 0.3735, 0.0385, 0.3208], ["Al", 0.5866, 0.6322, 0.2147], ["O", 0.1116, 0.1037, 0.1001], ["Si", 0.1723, 0.2156, 0.1561], ["O", 0.4087, 0.1728, 0.7388], ["Si", 0.8306, 0.0491, 0.2182], ["O", 0.5511, 0.6327, 0.0633], ["O", 0.2233, 0.5248, 0.3068], ["Si", 0.3067, 0.6251, 0.2726], ["O", 0.965, 0.5237, 0.8527], ["O", 0.5203, 0.3497, 0.8015], ["O", 0.9227, 0.0958, 0.3036], ["O", 0.5341, 0.2261, 0.1588], ["O", 0.125, 0.8311, 0.1718], ["O", 0.7537, 0.3279, 0.6215], ["Si", 0.094, 0.4261, 0.5569], ["O", 0.1879, 0.4895, 0.6284], ["O", 0.7019, 0.1363, 0.9087], ["O", 0.9068, 0.9917, 0.1046], ["O", 0.6699, 0.7533, 0.9235], ["O", 0.4323, 0.2127, 0.9566], ["Si", 0.4164, 0.2704, 0.8363], ["Si", 0.6661, 0.8788, 0.2283], ["Si", 0.7469, 0.8236, 0.8349], ["O", 0.5596, 0.9598, 0.2421], ["Si", 0.4258, 0.1826, 0.0881], ["O", 0.2882, 0.7219, 0.3676], ["O", 0.8186, 0.532, 0.6542], ["O", 0.7456, 0.5474, 0.9833], ["O", 0.2651, 0.708, 0.5922], ["Si", 0.1323, 0.8361, 0.8989], ["O", 0.9507, 0.9685, 0.4972], ["Si", 0.303, 0.4833, 0.8579], ["Si", 0.0664, 0.5834, 0.9168], ["Si", 0.4285, 0.9737, 0.2127], ["O", 0.1097, 0.8082, 0.5071], ["O", 0.0744, 0.5345, 0.0455], ["O", 0.7162, 0.8735, 0.1002], ["O", 0.8362, 0.3445, 0.8487], ["Si", 0.2476, 0.789, 0.4782], ["Al", 0.6837, 0.0657, 0.7852], ["O", 0.1519, 0.8461, 0.7647], ["Si", 0.4832, 0.1707, 0.6243], ["Si", 0.0838, 0.5289, 0.3238], ["O", 0.9955, 0.3849, 0.64], ["Al", 0.7559, 0.1843, 0.6114], ["O", 0.3799, 0.5333, 0.7462], ["O", 0.0509, 0.5116, 0.4542], ["O", 0.3099, 0.9069, 0.4869], ["Si", 0.4978, 0.419, 0.5149], ["O", 0.163, 0.3286, 0.4866], ["O", 0.974, 0.8423, 0.327], ["O", 0.4751, 0.2953, 0.5654], ["Si", 0.7371, 0.4517, 0.5781], ["Al", 0.7956, 0.4101, 0.9852], ["O", 0.5804, 0.581, 0.8389], ["O", 0.4186, 0.0474, 0.0993], ["Al", 0.9119, 0.4346, 0.7504], ["O", 0.9096, 0.385, 0.0693], ["O", 0.6938, 0.3265, 0.0479], ["O", 0.707, 0.3091, 0.2753], ["O", 0.5954, 0.4783, 0.6083], ["Si", 0.1406, 0.2094, 0.4266], ["Al", 0.8322, 0.1927, 0.869], ["Si", 0.3389, 0.0374, 0.4516], ["Al", 0.2533, 0.8125, 0.1095], ["Al", 0.4063, 0.5953, 0.0786], ["Si", 0.9187, 0.0903, 0.442], ["O", 0.6139, 0.1359, 0.6585], ["O", 0.2505, 0.8281, 0.9661], ["O", 0.8471, 0.8704, 0.9226], ["O", 0.5515, 0.4092, 0.3931], ["Al", 0.8825, 0.6773, 0.6456], ["O", 0.1471, 0.2157, 0.2905], ["O", 0.7697, 0.9474, 0.2873], ["Si", 0.0301, 0.4203, 0.1086], ["O", 0.1869, 0.5507, 0.8555], ["O", 0.4384, 0.0787, 0.535], ["O", 0.8898, 0.7509, 0.517], ["O", 0.6727, 0.5241, 0.2458], ["O", 0.0634, 0.9455, 0.9497], ["Al", 0.5275, 0.4843, 0.7526], ["O", 0.3075, 0.2264, 0.1407], ["O", 0.8015, 0.7467, 0.7412], ["O", 0.0436, 0.6491, 0.2746], ["O", 0.9152, 0.7711, 0.125], ["Si", 0.6759, 0.4257, 0.3355], ["O", 0.0609, 0.7199, 0.9237], ["O", 0.4375, 0.5874, 0.2387], ["Si", 0.0161, 0.7705, 0.2197], ["O", 0.1232, 0.3223, 0.0891], ["O", 0.7444, 0.1338, 0.1605], ["O", 0.3013, 0.3481, 0.8385], ["O", 0.0223, 0.6576, 0.6758], ["O", 0.3717, 0.5093, 0.9715], ["O", 0.6324, 0.756, 0.2703]]}, "structure_after_r2scan": {"lattice_angstrom": [[11.803, 0.116, 0.12], [0.116, 12.051, 0.14], [0.12, 0.14, 11.645]], "sites_fractional": [["O", 0.2239, 0.1127, 0.4765], ["O", 0.0104, 0.1725, 0.4772], ["O", 0.7613, 0.4637, 0.4386], ["O", 0.7914, 0.1288, 0.4843], ["Si", 0.0134, 0.0519, 0.0145], ["Si", 0.9706, 0.8419, 0.46], ["Al", 0.121, 0.746, 0.66], ["Si", 0.6698, 0.2503, 0.1571], ["O", 0.3612, 0.866, 0.1805], ["O", 0.9467, 0.1436, 0.9433], ["O", 0.6739, 0.9285, 0.7803], ["Si", 0.6464, 0.6246, 0.944], ["O", 0.4037, 0.5135, 0.5123], ["O", 0.042, 0.4346, 0.2507], ["O", 0.8149, 0.1303, 0.7326], ["Si", 0.841, 0.8674, 0.055], ["Al", 0.3084, 0.5608, 0.6138], ["O", 0.2905, 0.668, 0.1388], ["O", 0.3677, 0.0381, 0.3218], ["Al", 0.5938, 0.6285, 0.2124], ["O", 0.1091, 0.0993, 0.0978], ["Si", 0.1689, 0.2079, 0.1543], ["O", 0.4023, 0.1824, 0.738], ["Si", 0.8252, 0.0443, 0.2197], ["O", 0.554, 0.6306, 0.0605], ["O", 0.2265, 0.5358, 0.3137], ["Si", 0.3124, 0.6315, 0.2766], ["O", 0.9668, 0.5231, 0.858], ["O", 0.5193, 0.3527, 0.7976], ["O", 0.9188, 0.0907, 0.3013], ["O", 0.5319, 0.2341, 0.1632], ["O", 0.1225, 0.8242, 0.1633], ["O", 0.7555, 0.3277, 0.6191], ["Si", 0.0971, 0.4231, 0.5583], ["O", 0.1951, 0.4806, 0.6257], ["O", 0.6975, 0.1373, 0.9136], ["O", 0.902, 0.9894, 0.1029], ["O", 0.6665, 0.7537, 0.921], ["O", 0.4357, 0.2162, 0.9571], ["Si", 0.4147, 0.2762, 0.8362], ["Si", 0.6653, 0.8724, 0.2328], ["Si", 0.7451, 0.8256, 0.8318], ["O", 0.5529, 0.9431, 0.2596], ["Si", 0.4302, 0.1823, 0.0905], ["O", 0.2944, 0.7302, 0.3677], ["O", 0.819, 0.5302, 0.6531], ["O", 0.7509, 0.5495, 0.9809], ["O", 0.2626, 0.7051, 0.5933], ["Si", 0.127, 0.8344, 0.8964], ["O", 0.9469, 0.9672, 0.4984], ["Si", 0.3042, 0.4881, 0.8595], ["Si", 0.0671, 0.585, 0.9181], ["Si", 0.428, 0.9725, 0.2152], ["O", 0.1091, 0.8097, 0.506], ["O", 0.0821, 0.5312, 0.0472], ["O", 0.711, 0.8782, 0.0992], ["O", 0.8379, 0.3462, 0.853], ["Si", 0.2493, 0.7927, 0.4808], ["Al", 0.6824, 0.0685, 0.7891], ["O", 0.1404, 0.8447, 0.7588], ["Si", 0.4802, 0.1748, 0.6224], ["Si", 0.086, 0.5324, 0.3263], ["O", 0.9995, 0.3835, 0.6467], ["Al", 0.7525, 0.1869, 0.6109], ["O", 0.3829, 0.5361, 0.7453], ["O", 0.0504, 0.5126, 0.459], ["O", 0.3105, 0.9076, 0.4953], ["Si", 0.5014, 0.4213, 0.5107], ["O", 0.1578, 0.3237, 0.4839], ["O", 0.9768, 0.8466, 0.3235], ["O", 0.478, 0.2972, 0.5581], ["Si", 0.7413, 0.451, 0.5753], ["Al", 0.8001, 0.4131, 0.9904], ["O", 0.5875, 0.5796, 0.8337], ["O", 0.4402, 0.0493, 0.1012], ["Al", 0.9149, 0.4371, 0.7554], ["O", 0.9108, 0.3924, 0.0807], ["O", 0.6984, 0.3256, 0.0481], ["O", 0.7124, 0.3061, 0.2765], ["O", 0.5981, 0.4781, 0.6038], ["Si", 0.134, 0.2057, 0.429], ["Al", 0.8267, 0.196, 0.8714], ["Si", 0.3354, 0.0375, 0.4566], ["Al", 0.2543, 0.8129, 0.103], ["Al", 0.4109, 0.5938, 0.08], ["Si", 0.9139, 0.0884, 0.4422], ["O", 0.6104, 0.1393, 0.6602], ["O", 0.2487, 0.826, 0.9568], ["O", 0.8451, 0.8693, 0.9184], ["O", 0.5582, 0.4155, 0.387], ["Al", 0.8806, 0.6741, 0.6432], ["O", 0.1403, 0.2074, 0.2904], ["O", 0.7668, 0.9417, 0.2902], ["Si", 0.0353, 0.4192, 0.1126], ["O", 0.1892, 0.5594, 0.8511], ["O", 0.4346, 0.0831, 0.5363], ["O", 0.8899, 0.751, 0.5138], ["O", 0.6838, 0.5202, 0.2344], ["O", 0.0595, 0.9443, 0.948], ["Al", 0.5303, 0.4864, 0.7509], ["O", 0.3051, 0.2134, 0.141], ["O", 0.7985, 0.7472, 0.7375], ["O", 0.0359, 0.6481, 0.2752], ["O", 0.9094, 0.7719, 0.1258], ["Si", 0.6852, 0.425, 0.33], ["O", 0.0571, 0.7195, 0.9266], ["O", 0.4434, 0.5894, 0.2423], ["Si", 0.013, 0.7692, 0.2175], ["O", 0.1217, 0.3162, 0.0862], ["O", 0.7369, 0.1299, 0.1643], ["O", 0.2997, 0.3552, 0.8435], ["O", 0.0201, 0.6523, 0.6754], ["O", 0.3723, 0.5114, 0.9741], ["O", 0.6424, 0.7466, 0.2698]]}, "notes_on_the_results": {"known_limit": "Against 12 measured cases on GaN and SiC, ten of this method's conduction edges were within about 0.8 eV, as often high as low. MgO's was about 3 eV too low, and that of an oxide of Al and Ti 1.5 eV too high. So a change in the barrier for electrons between insulators was no better than predicting none. "}, "run_times": ["r²SCAN and HSE06 on the channel's crystal in our DFT code (4 atoms): 11 s on 16 vCPUs (Intel Xeon).", "melt, quench and vibrations of the glass with PET-MAD, 6 runs (114 atoms): 998 to 3,211 s each on 4 vCPUs (AMD EPYC, Intel Xeon).", "r²SCAN relaxation of the glass in our DFT code, 6 runs (114 atoms): 89 to 119 s each on 16 vCPUs (AMD EPYC).", "levels of the glass in our DFT code, once with HSE06 and twice with dielectric-dependent PBE0, 6 runs (114 atoms): 182 to 553 s each on 16 vCPUs (AMD EPYC).", "melt and quench of the insulator on the channel with PET-MAD, 10 runs (291 atoms): 747 to 2,075 s each on 16 vCPUs (AMD EPYC, Intel Xeon).", "r²SCAN relaxation of the stack in our DFT code, 10 runs (381 atoms): 231 to 730 s each on 16 vCPUs (AMD EPYC)."]}